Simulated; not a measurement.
{"material": "amorphous Hf₄₆La₃₉Zr₁₅ oxide", "family": "amorphous high-κ oxides", "design": {"base": "Hf", "second": "Zr", "second_percent": 15, "third": "La", "third_percent": 39, "fourth": null, "fourth_percent": 0, "nitrogen": 0}, "nominal_atomic_percent": {"Hf": 16.4, "La": 13.9, "O": 64.35, "Zr": 5.35}, "method": "One cell of this glass, which learned potentials quenched from the melt and DFT then relaxed. One cell's values scatter about the glass's. Springs kept the hot anions from pairing. So fast a quench leaves more disorder than a real glass has, and the composition may really crystallise or unmix. VASP then calculated the cells in r²SCAN+rVV10 at one k-point, without spin. A cell counts as relaxed if no force is over 0.15 eV/Å. A learned potential proposes how the ions follow a strain or a field, and directions in which it slides are pinned. That can leave one cell's modulus a fifth too high. The moduli are Voigt's averages, an upper bound. Neighbours are counted within 1.32 times the cation's usual distance to its three nearest anions, and their means are over the cations. The mean bond length averages each kind of bond's median. The formation energy is from the elements' crystals and molecules, whose runs had their own cutoff and k-meshes, with no correction. The electrons' responses are plain r²SCAN's. The spectrum is of independent electrons on a finer mesh, with the empty bands raised by HSE06's shift. Tauc's line is fitted where α is 30,000 to 200,000 per cm, and no gap is given where it ends well below the cells' lowest transitions. The index is at 633 nm, from ε∞ in a finite field, with that spectrum's dispersion.", "check_against_measurements": {"summary": "Against measurements on dense films and bulk glasses of oxides and oxynitrides, this method's mean error, and its root-mean-square error in a change, were: density 1% low and 5% (45 cases); Young's modulus 18% low and 21% (29 cases); index 1% high and 3% (34 cases); dielectric constant κ 3% low and 37% (76 cases); Tauc gap 13% low and 23% (31 cases, and 1 with no value). Over amorphous materials of all sorts, they were 1% high and 2% for 50 bond lengths, and 1% high and 13% for 53 coordination numbers. No formation energy or thermal conductivity was compared.", "properties": {"density": {"bar": "met", "least_change_taken_as_resolved": "12%"}, "Young's modulus": {"bar": "missed, with an error in a change of 21% (23% among films), against a bar of 11% and 64% for predicting no change", "least_change_taken_as_resolved": "26%"}, "refractive index": {"bar": "missed, with an error in a change of 4.1% among films, against a bar of 3.5% and 19% for predicting no change", "least_change_taken_as_resolved": "7%"}, "dielectric constant κ": {"bar": "missed, with an error in a change of 37% (45% among films), against a bar of 15% and 90% for predicting no change", "least_change_taken_as_resolved": "57%"}, "Tauc gap": {"bar": "missed, with an error in a change of 23%, against a bar of 9% and 39% for predicting no change", "least_change_taken_as_resolved": "26%"}, "mean bond length": {"bar": "missed, with an error in a change of 2.7% among films, against a bar of 2% and 22% for predicting no change", "least_change_taken_as_resolved": "4%"}, "mean coordination number": {"bar": "missed, with an error in a change of 13% (15% among films), against a bar of 10% and 69% for predicting no change", "least_change_taken_as_resolved": "17%"}}}, "known_limit": "In the comparison with measurements, five of nine films with much La or Zr had a calculated κ of 1.6 to 1.8 times the measured one, though two of LaLuO₃ had a third too little. So a rise in κ that comes from adding either may not be real.", "atoms_in_the_cell": {"Hf": 16, "La": 14, "O": 65, "Zr": 6}, "density_g_per_cm3": 7.72, "youngs_modulus_gpa": 129.159, "mean_coordination": 6.778, "mean_bond_length_angstrom": 2.282, "formation_energy_ev_per_atom": -3.783, "bulk_modulus_gpa": 130.183, "shear_modulus_gpa": 48.387, "failures": [], "structure_from_the_learned_potential": {"cubic_cell_side_angstrom": 11.136, "positions_angstrom": {"Hf": [[9.675, 5.851, 2.46], [1.111, 7.804, 1.275], [3.301, 5.279, 10.559], [8.775, 7.615, 8.989], [3.39, 8.954, 4.25], [9.407, 5.984, 6.208], [5.622, 10.672, 1.814], [6.867, 5.719, 0.543], [0.059, 9.552, 9.907], [1.315, 5.575, 4.432], [4.163, 6.391, 6.067], [0.295, 1.99, 9.775], [10.389, 0.608, 1.712], [8.063, 0.13, 4.192], [11.091, 5.331, 9.951], [2.313, 10.982, 1.546]], "La": [[1.088, 3.495, 1.657], [1.352, 7.486, 7.631], [6.472, 9.103, 6.925], [4.416, 8.499, 10.009], [4.161, 1.824, 4.346], [4.055, 1.3, 10.062], [10.985, 9.093, 4.517], [7.697, 2.359, 1.106], [2.705, 3.58, 7.554], [0.019, 2.147, 4.948], [7.21, 3.966, 4.403], [6.263, 4.625, 8.671], [2.374, 11.075, 6.964], [6.466, 7.54, 3.509]], "O": [[1.104, 6.323, 2.573], [3.158, 6.671, 4.135], [10.495, 4.155, 6.229], [4.055, 7.578, 7.739], [4.669, 4.774, 7.064], [4.719, 9.133, 2.751], [1.264, 3.805, 10.487], [6.508, 9.297, 0.488], [8.629, 11.122, 0.706], [1.663, 1.206, 0.221], [5.015, 8.188, 5.312], [6.156, 0.773, 0.099], [2.484, 3.997, 3.809], [6.477, 11.035, 5.586], [7.312, 9.676, 2.953], [0.939, 1.032, 2.808], [10.295, 7.873, 2.225], [7.877, 10.954, 8.104], [8.91, 9.905, 5.593], [8.764, 1.532, 5.951], [10.83, 4.442, 3.533], [6.604, 0.976, 2.951], [10.456, 0.205, 9.53], [0.207, 11.001, 5.868], [2.723, 7.19, 0.245], [10.292, 9.054, 8.071], [8.134, 7.364, 7.043], [8.067, 6.068, 10.014], [9.06, 9.048, 10.482], [6.604, 3.888, 10.991], [10.271, 6.249, 8.206], [7.379, 2.531, 8.374], [1.83, 9.483, 8.973], [1.997, 1.611, 8.77], [10.564, 5.224, 0.748], [3.21, 4.446, 1.204], [5.41, 10.578, 8.994], [2.245, 5.636, 6.29], [1.911, 9.175, 2.718], [5.521, 5.626, 4.624], [1.859, 5.716, 9.117], [11.085, 6.859, 5.398], [5.152, 6.147, 10.339], [6.936, 8.506, 9.114], [4.421, 1.498, 7.604], [5.333, 3.495, 3.037], [0.126, 7.501, 10.488], [5.999, 2.566, 5.648], [9.685, 10.276, 2.988], [8.595, 6.157, 4.317], [10.125, 3.638, 9.255], [4.056, 3.701, 9.54], [7.974, 4.591, 6.709], [10.706, 1.72, 7.632], [8.016, 7.142, 1.621], [1.956, 8.783, 5.745], [3.92, 0.777, 2.256], [2.163, 2.042, 5.821], [3.726, 10.295, 0.283], [9.267, 1.625, 3.164], [5.433, 6.245, 1.893], [8.049, 4.622, 2.036], [10.302, 2.221, 0.546], [3.555, 10.778, 4.959], [0.414, 9.943, 0.789]], "Zr": [[4.164, 5.054, 2.937], [9.193, 3.084, 7.507], [6.338, 1.275, 7.11], [9.756, 10.979, 7.242], [8.703, 9.091, 1.459], [7.243, 10.453, 10.085]]}}, "structure_relaxed_by_dft": {"cubic_cell_side_angstrom": 11.117, "positions_angstrom": {"Hf": [[9.665, 5.849, 2.451], [1.106, 7.812, 1.273], [3.293, 5.28, 10.533], [8.761, 7.614, 8.987], [3.389, 8.929, 4.237], [9.39, 5.977, 6.217], [5.567, 10.623, 1.813], [6.86, 5.711, 0.54], [0.075, 9.543, 9.896], [1.314, 5.561, 4.421], [4.155, 6.378, 6.06], [0.29, 1.995, 9.757], [10.307, 0.635, 1.737], [8.021, 0.122, 4.218], [11.064, 5.326, 9.926], [2.28, 10.998, 1.539]], "La": [[1.094, 3.493, 1.647], [1.332, 7.486, 7.616], [6.464, 9.058, 6.915], [4.409, 8.492, 9.994], [4.198, 1.8, 4.383], [4.029, 1.323, 10.041], [10.962, 9.059, 4.491], [7.571, 2.352, 1.167], [2.704, 3.574, 7.541], [0.027, 2.138, 4.931], [7.223, 3.951, 4.415], [6.266, 4.617, 8.658], [2.361, 11.067, 6.957], [6.469, 7.505, 3.511]], "O": [[1.096, 6.347, 2.583], [3.153, 6.659, 4.121], [10.448, 4.141, 6.191], [4.09, 7.58, 7.726], [4.674, 4.765, 7.048], [4.704, 9.056, 2.726], [1.272, 3.816, 10.444], [6.501, 9.28, 0.478], [8.592, 0.011, 0.69], [1.737, 1.257, 0.191], [5.016, 8.157, 5.292], [6.108, 0.762, 0.115], [2.495, 3.982, 3.803], [6.448, 11.001, 5.602], [7.278, 9.646, 2.948], [0.915, 1.076, 2.765], [10.273, 7.876, 2.188], [7.891, 10.925, 8.094], [8.877, 9.854, 5.591], [8.764, 1.494, 5.934], [10.827, 4.43, 3.504], [6.551, 0.94, 2.979], [10.448, 0.203, 9.486], [0.208, 10.96, 5.833], [2.708, 7.188, 0.229], [10.296, 9.018, 8.06], [8.094, 7.331, 7.056], [8.072, 6.051, 10.0], [9.053, 9.057, 10.465], [6.58, 3.88, 10.967], [10.254, 6.247, 8.186], [7.367, 2.5, 8.379], [1.856, 9.475, 8.969], [1.985, 1.607, 8.742], [10.575, 5.24, 0.746], [3.212, 4.458, 1.199], [5.429, 10.638, 8.897], [2.244, 5.634, 6.279], [1.892, 9.179, 2.72], [5.504, 5.586, 4.614], [1.863, 5.719, 9.086], [11.071, 6.842, 5.399], [5.156, 6.151, 10.323], [6.923, 8.512, 9.127], [4.371, 1.545, 7.554], [5.372, 3.461, 2.999], [0.11, 7.501, 10.451], [6.056, 2.527, 5.669], [9.641, 10.262, 2.984], [8.593, 6.154, 4.31], [10.123, 3.631, 9.21], [4.066, 3.701, 9.533], [7.959, 4.585, 6.726], [10.702, 1.707, 7.595], [8.006, 7.126, 1.603], [1.956, 8.747, 5.72], [3.894, 0.743, 2.314], [2.15, 2.044, 5.804], [3.733, 10.284, 0.317], [9.193, 1.638, 3.172], [5.43, 6.223, 1.896], [8.047, 4.618, 2.025], [10.309, 2.212, 0.525], [3.592, 10.736, 4.989], [0.419, 9.977, 0.781]], "Zr": [[4.178, 5.016, 2.938], [9.173, 3.049, 7.481], [6.306, 1.223, 7.16], [9.756, 10.941, 7.222], [8.659, 9.086, 1.449], [7.244, 10.459, 10.068]]}}, "run_times": ["melt and quench on the learned potential PET-MAD-S 1.6 (with VASP's single points, to correct its pressure), 6 runs (98 to 101 atoms): 7,805 to 9,908 s each on 4 vCPUs (AMD EPYC).", "r²SCAN+rVV10 relaxation in VASP, 6 runs (98 to 101 atoms): 660 to 3,891 s each on 16 vCPUs (AMD EPYC).", "r²SCAN response to a field in VASP, 4 runs (98 to 101 atoms): 1,568 to 4,374 s each on 16 vCPUs (AMD EPYC, Intel Xeon).", "r²SCAN+rVV10 force constants in VASP, 4 runs (98 to 101 atoms): 1,112 to 2,209 s each on 16 vCPUs (AMD EPYC, Intel Xeon).", "r²SCAN+rVV10 elastic constants in VASP, 6 runs (98 to 101 atoms): 1,447 to 4,854 s each on 16 vCPUs (AMD EPYC, Intel Xeon).", "HSE06 levels in VASP, 4 runs (98 to 101 atoms): 325 to 510 s each on 16 vCPUs (AMD EPYC, Intel Xeon).", "r²SCAN optical spectrum in VASP, 4 runs (98 to 101 atoms): 1,186 to 1,533 s each on 16 vCPUs (AMD EPYC, Intel Xeon)."]}